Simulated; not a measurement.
{"formula": "Ca8Bi3Sb3", "space_group": "C2", "property": "relaxed structure and formation energy", "method": {"name": "r²SCAN+rVV10", "program": "our DFT code", "known_error": "On compounds with a large volume per atom in our tests, it missed measured formation enthalpies by 0.06 eV per atom and volumes by 1.7% on average. Its competing phases and elements may have used any of our builds. Put on one zero, their energies agreed within 0.13 meV per atom in nine of ten, but about one magnetic run in fifty ended in another state."}, "notes": ["A learned potential took the relaxation's first steps, and DFT finished it. No distortion of lower symmetry was looked for, except any that an order of spins or orbitals brings, so the crystal may be unstable against one.", "The hull is built from a list of measured and predicted phases of these elements, in the same method. Most of those were relaxed by a learned potential and then loosely by DFT, which in a few left the potential's cell as it was.", "Without spin–orbit coupling, which lowers free atoms of Tl, Pb, Bi and Po, the cohesive energy is too high.", "The states at the Fermi level are averaged over about 0.1 eV.", "A label such as Ca1 counts that element's sites, in the structure's order.", "The formation energy is relative to fcc Ca, rhombohedral Bi and rhombohedral Sb.", "Our list of phases has no other structure of this formula, so none was compared."], "caution": "Some of these results are doubtful; see the notes after them.", "values": {"formation_energy_eV_per_atom": -1.11, "energy_above_hull_meV_per_atom": 15, "cohesive_energy_eV_per_atom": 3.52, "band_gap_eV": 0.0, "states_at_fermi_level_per_eV_per_atom": 0.66, "unenhanced_sommerfeld_coefficient_mJ_per_K2_per_mol_of_atoms": 1.56, "density_g_per_cm3": 5.07, "volume_Å3_per_atom": 30.72, "magnetic_order": "none", "formation_energy_with_spin_orbit_eV_per_atom": -1.122, "band_gap_with_spin_orbit_eV": 0.0, "states_at_fermi_level_with_spin_orbit_per_eV_per_atom": 0.44, "dimensions_of_bonding": 3, "is_polar": true, "nearest_neighbours_Å": {"Ca–Sb": 3.15, "Ca–Bi": 3.2}, "neighbours": {"Ca1 and Ca4": "3 Sb at 3.15 to 3.41 Å, 3 Bi at 3.20 to 3.44 Å and 3 Ca at 3.59 to 3.74 Å", "Ca2 and Ca3": "3 Sb at 3.17 to 3.38 Å, 3 Bi at 3.21 to 3.40 Å and 3 Ca at 3.53 to 3.67 Å", "Bi1 and Bi2": "8 Ca at 3.20 to 3.44 Å", "Sb1 and Sb2": "8 Ca at 3.15 to 3.41 Å"}, "lowest_mixture_of_other_formulas": [{"formula": "Ca5Bi4", "space_group": "Cmce", "share_of_atoms": 0.482, "formation_energy_eV_per_atom": -1.022, "structure_is_from": "our own calculations"}, {"formula": "Ca16Sb11", "space_group": "P-42_1m", "share_of_atoms": 0.362, "formation_energy_eV_per_atom": -1.224, "structure_is_from": "Alexandria"}, {"formula": "Ca4Sb3", "space_group": "Pbam", "share_of_atoms": 0.156, "formation_energy_eV_per_atom": -1.21, "structure_is_by_analogy": true}], "energy_above_that_mixture_meV_per_atom": 15}, "structure": {"cell": {"a": 13.419, "b": 9.494, "c": 9.485, "beta": 134.61}, "sites": [["Ca", "4c", 0.0762, 0, 0.2574], ["Ca", "4c", 0.0777, 0.6471, 0.4029], ["Ca", "4c", 0.1699, 0.2442, 0.7416], ["Ca", "4c", 0.177, 0.3925, 0.1054], ["Bi", "2a", 0, 0.7001, 0], ["Bi", "4c", 0.249, 0.5681, 0.8769], ["Sb", "2b", 0, 0.9428, 0.5], ["Sb", "4c", 0.1241, 0.3235, 0.3746]], "relaxed_in": "r²SCAN+rVV10", "before_relaxation": {"source": "a guess, made by putting other elements into another crystal's structure, and relaxing or resizing it with learned potentials", "space_group": "C2", "cell": {"a": 13.47, "b": 9.539, "c": 9.519, "beta": 134.67}, "sites": [["Ca", "4c", 0.0763, 0, 0.2574], ["Ca", "4c", 0.0772, 0.6467, 0.4026], ["Ca", "4c", 0.1699, 0.2448, 0.7428], ["Ca", "4c", 0.1775, 0.3929, 0.1068], ["Bi", "2a", 0, 0.7015, 0], ["Bi", "4c", 0.2496, 0.5688, 0.8778], ["Sb", "2b", 0, 0.9424, 0.5], ["Sb", "4c", 0.1236, 0.3233, 0.3744]]}}, "notes_on_the_results": {"notes": ["The values with spin–orbit coupling rest on a further run, with no atom moved. All the others leave it out. In our tests on six compounds, our DFT code and VASP differed by 0.01 eV per atom on average in the coupling's effect on the formation energy. The coupling's change in the states at the Fermi level is only rough, above all near a band's edge, since its tetrahedra aren't corrected for the bands' curvature.", "The relaxed crystal is itself among the listed phases, one built by analogy with a form of La₈Bi₃Sb₃.", "No lower state came from starting with parallel or opposed spins.", "Spin–orbit coupling's change in the states at the Fermi level is so large that it may come from a sharp peak in the density of states, and is then unreliable."]}, "run_times": {"relaxation_and_ground_state": ["The learned potential PET-MAD, first guess at the structure, which DFT may not use (14 atoms): 12 s on 4 vCPUs (Intel Xeon).", "Our DFT code, r²SCAN+rVV10 single point (14 atoms, 3×3×3 k-mesh, spin-polarised): 43 s on 4 vCPUs (AMD EPYC).", "Our DFT code, r²SCAN+rVV10 single point, 11 runs: from 10 s (14 atoms, 72 k-points, light settings) to 48 s (28 atoms, 48 k-points, spin-polarised, light settings) on 16 vCPUs (AMD EPYC), summing to 5.0 min.", "Our DFT code, r²SCAN+rVV10 relaxation (14 atoms, 105 k-points, 4 steps): 28 s on 16 vCPUs (AMD EPYC).", "Our DFT code, r²SCAN+rVV10 single point with band energies (14 atoms, 105 k-points, bands at 171 k-points): 58 s on 16 vCPUs (AMD EPYC).", "Our DFT code, r²SCAN+rVV10 single point with density of states (14 atoms, 45 k-points, 360-point k-mesh for the density of states): 30 s on 16 vCPUs (AMD EPYC).", "Our DFT code, r²SCAN+rVV10+SOC single point with density of states (14 atoms, 45 k-points, 360-point k-mesh for the density of states): 2.0 min on 16 vCPUs (AMD EPYC).", "Together these used 2.4 vCPU-hours."]}}